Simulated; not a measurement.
{"formula": "Zn3(PO4)2·4H2O", "space_group": "P-1", "property": "spin–orbit splittings at the band edges", "method": {"name": "r²SCAN with spin–orbit coupling", "program": "dft", "known_error": "In our tests on 11 semiconductors with no atom heavier than tellurium, r²SCAN's split-off energies were typically 5% under the measured ones (in Carrier and Wei, arXiv:cond-mat/0403409), while its gaps are usually too narrow, and its spin splittings have had only one test against measurement (Sakano et al., arXiv:1205.3005)."}, "notes": ["The bands, and so the gap, were made self-consistent with spin–orbit coupling, with no atom moved.", "The crystal has an inversion, which with time reversal keeps every level twofold, so no band's spins are split.", "Coordinates of k are in the reciprocal axes of the conventional cell.", "The remaining notes are on the crystal's structure and ground state.", "The gap in r²SCAN is typically 20 to 30% too narrow, by our tests."], "caution": "The crystal's structure or ground state is in some doubt; see the notes after the results.", "structure": {"cell": {"a": 5.321, "b": 5.786, "c": 7.502, "alpha": 92.36, "beta": 95.9, "gamma": 90.2}, "sites": [["Zn", "1a", 0, 0, 0], ["Zn", "2i", 0.3027, 0.2449, 0.4033], ["H", "2i", 0.2388, 0.4062, 0.0337], ["H", "2i", 0.2514, 0.3044, 0.8353], ["H", "2i", 0.2518, 0.7735, 0.7631], ["H", "2i", 0.4059, 0.7711, 0.9538], ["P", "2i", 0.1709, 0.7442, 0.3677], ["O", "2i", 0.1099, 0.2837, 0.6062], ["O", "2i", 0.201, 0.9613, 0.2538], ["O", "2i", 0.234, 0.7651, 0.8923], ["O", "2i", 0.2625, 0.5289, 0.267], ["O", "2i", 0.2706, 0.2657, 0.9624], ["O", "2i", 0.3318, 0.7868, 0.5489]], "relaxed_in": "r²SCAN", "starting_structure": "a guess, made by putting other elements into another crystal's structure, and relaxing or resizing it with learned potentials"}, "values": {"r²SCAN_gap_without_the_coupling_eV": 4.7, "r²SCAN_gap_with_the_coupling_eV": 4.7, "valence_top_at": "zone-boundary point k = (0.5, −0.5, 0)", "conduction_bottom_at": "Γ", "valence_spin_splitting_meV": 0, "valence_spin_splitting_coefficient_α_eV_Å": 0, "conduction_spin_splitting_meV": 0, "conduction_spin_splitting_coefficient_α_eV_Å": 0}, "ground_state": {"method": "r²SCAN", "program": "dft", "energy_above_hull_meV_per_atom": 0, "magnetic_order": "none"}, "notes_on_the_results": {"notes": ["Without the coupling, the valence edge at the zone-boundary point k = (0.5, −0.5, 0) has three levels within 221 meV. With it, the second pair of levels there lies 165 meV lower than the first, and the third 221 meV lower. The closest fit to one threefold level has a split-off energy of 11 meV. That doesn't count as a value, since unrelated levels can fit so small an energy by chance.", "Without the coupling, the conduction edge isn't a threefold level that lies clear of the other bands, so it gets no split-off energy.", "The remaining notes are on the crystal's structure and ground state.", "Learned potentials relaxed some other structures of this formula and put them higher, and DFT didn't calculate them, so one may still be lower."]}, "run_times": {"this_property": ["r²SCAN+SOC single point with band energies (25 atoms, 40 k-points, with a search for the band edges over many further k-points): 8 s on 16 vCPUs (AMD EPYC)."]}}